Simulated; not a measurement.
{"title": "Selective deposition: binding and first reactions of H₂ [hydrogen] on TiN(111), with a full layer of F in the places of the next N", "notation": "A star marks what is bound to the surface.", "series": [{"series": "Selective deposition: H₂ [hydrogen] on each surface", "what_changes": "the surface"}, {"series": "Selective deposition: each co-reactant on TiN(111), with a full layer of F in the places of the next N", "what_changes": "the co-reactant"}], "method": {"slab": "The slab was cut from the bulk crystal, with 7 atomic layers, of which 4 are Ti. The lowest 3 are held at the bulk's places. A held layer of O covers its back. For this record DFT relaxed all but the 48 held atoms of the slab's 108 (Ti₄₈N₃₆O₁₂F₁₂), in a periodic cell of 10.35 by 10.35 Å at 120° (0.93 nm²) that is 25 Å high.", "dft": "Plane-wave PAW DFT, with a cutoff of 570 eV (around which the plane waves fade out), a 3×3 mesh of k-points shifted from Γ by 0.5 and 0.5 of a step, Gaussian smearing of 0.2 eV and a dipole correction. Each gas is one molecule in a box, at the same cutoff. Structures were converged on r²SCAN+rVV10's own forces, to 0.03 eV/Å unless a doubt says otherwise, by our optimiser, in which a learned potential only chooses the next point. Each energy is then a single point with a search for lower electronic states, magnetic ones included. The values in optB88-vdW, rev-vdW-DF2 and RPBE are such single points on r²SCAN+rVV10's structures, and not those methods' own minima or saddles. RPBE has no dispersion term, so can put a state that dispersion binds, as it does a large adsorbed molecule, far too high.", "search_for_poses": "Poses of the whole molecule were proposed by the learned potential PET-MAD-S 1.6.0 and another learned potential, from 208 starts and by brief heating. DFT relaxed 5 of the lowest. The bound state is the lowest that stayed whole, of those and of the reactions' own starts, and a lower one may exist.", "search_for_reactions": "The sorts of reaction were chosen by rule, from the molecule's groups and the face's sites. Each was searched with the potential PET-MAD (PET-MAD-S 1.6, learned from r²SCAN without spin), with D3(BJ) added, from many docked starts at a few sites of each kind and from the lowest poses, by climbing from half-made bonds and by driving them. DFT followed the likeliest paths of the likeliest sorts, going by their tops and by how firmly their products are held. A product is its own path's, and a lower one may lie at another site. A saddle has a negative curvature in DFT, and was followed down on both sides. No barrier was searched for between the gas, the bound state and a path's own start. A lower path, or another reaction altogether, may exist.", "warnings": "The optimiser's points go through the program's interface for dynamics, which can warn of a trajectory's energy whenever the search jumps to an unrelated structure. A real change of electronic state at a given structure shows against its single point, and is then listed as a doubt.", "states": "All of these are r²SCAN+rVV10's, unless a key names another method. An atom's number is its place in the cell, and a bonded neighbour is any atom within about 1.3 times the sum of the covalent radii, which at a saddle can be a mere contact. Energies count from the surface before the step, with any arriving gas far away. An imaginary wavenumber is from DFT's curvature along a direction that the optimiser's model gave, so its size is a lower limit. Where a molecule has no bound empty level, its LUMO is a state of its box. The dipole is the whole cell's, and is positive where its positive end is on top. Lists of vibrations hold the other atoms still, and so can give a smaller imaginary one. Positions are those of the molecule and the atoms that hold it, with the vacuum along +z."}, "known_errors": ["This method's transition states missed our check against measurements: r²SCAN+rVV10 put 18 of 19, mostly of small molecules on silicon and metals, lower against the gas than experiments do, and was off by 0.38 eV on average (76% of their mean size, or 3.7 decades in a rate at 250 °C), and rev-vdW-DF2 by 0.30 eV (59%). A second check judged r²SCAN+rVV10's mean errors by pass marks that we fixed beforehand. Its measurements are mostly of small molecules, and its desorptions mostly of weakly bound ones, near 200 K. The 55 free-energy barriers to desorption from metals were 22% off, mostly too high, which passes, but is no better than guessing one value for all (rev-vdW-DF2 was 30% off, mostly too low, and misses). Without Au and Ag r²SCAN+rVV10's error is 32%, which would miss. The 31 on bare oxides and graphite were 18% off, which passes (rev-vdW-DF2 was 29% off, and misses). The 20 prefactors of desorption were 1.5 decades off, mostly too high, which only just passes, but is no better than guessing one value for all. The 16 free-energy barriers to a first reaction on metals were 26% off, mostly too low, which misses (rev-vdW-DF2 was 26% off, mostly too low, and misses). The 14 free-energy barriers to a layer's decomposition on metals were 51% off, mostly too high, which misses, and is no better than guessing one value for all (rev-vdW-DF2 was 50% off, and misses). The worst was four times too high, in a perfect layer that left its fragments no free site, and 3 more layers gave no value. The 10 chances that a precursor reacts at a collision were 4.2 decades off, too high in 8, which misses, and is no better than guessing one value for all (rev-vdW-DF2 was 4.0 decades off, too high in 8, and misses). About half of those references are our estimates from the dose that saturates a face, whereas the calculation is for its best site. The 12 chances that H₂ or CH₄ reacts at a collision with a metal were 1.6 decades off, too high in 12, which passes (rev-vdW-DF2 was 1.0 decades off, too high in 10, and passes). The 43 full layers' densities were 27% off, which misses. On metals the outcome was right for 42 of 43 molecules that react on heating, and 18 of 27 that leave whole, which misses. Another 5 of its slowest cases hadn't ended. No rate was checked for a precursor of Mo, Ru or Hf, on a native oxide, or for any precursor on a layer.", "In r²SCAN+rVV10, 39 bound states moved by 0.02 eV on average (1% of the binding), and by 0.2 eV at most. The tops of 34 fastest reactions moved by 0.11 eV (11% of the barrier): four were lower by 0.1 to 0.5 eV, and three were higher, the worst by 0.8 and 1.2 eV. Once a slower reaction's top fell by 0.5 eV, which made it the fastest. Both searches share their potentials and their rules for sites, so they can miss the same path.", "Outside the rates, energies are electronic ones, extrapolated to no smearing, with no zero-point, thermal or entropy terms and no spin–orbit coupling. They hold for this slab and coverage, and the slab's size wasn't varied for this case.", "The face is one ideal slab, without steps, defects or impurities other than any that its description names, and it carries one such molecule in each cell.", "These are calculated steps on ideal slabs, and no forecast of whether or where a film grows, even where the methods agree. A rule that we built on such steps called 22 of 50 published cases of selective deposition rightly (44%), where always saying “no selectivity” gets 25."], "doubts": ["The full, ordered layer is an idealised ending."], "binding": {"value": {"quantity": "adsorption energy, which is negative where it binds. With its sign turned it's the barrier to desorption, if none lies in the way of adsorption", "eV": {"r²SCAN+rVV10": -0.04, "optB88-vdW": -0.07, "rev-vdW-DF2": -0.05, "RPBE": 0.01}, "agreement": "The slab's 3 methods with dispersion agree on the sign, and span 0.03 eV, about a value near zero."}, "relaxed_poses_above_the_lowest_in_r²SCAN+rVV10_eV": "0.00, 0.00, 0.00, 0.00, 0.00. These are the relaxations' own energies, before any search for a lower magnetic state.", "held_by": "no bond or hydrogen bond, going by distances", "shortest_distances_Å": {"its H to the face's F": 2.83}, "states": {"the surface alone": {"bonded_neighbours_Å": {"F85": "Ti77 2.13, Ti76 2.13, Ti73 2.13", "F94": "Ti73 2.13, Ti84 2.13, Ti82 2.13"}, "bader_charges_e": {"F85": -0.79, "F94": -0.79}, "work_function_eV": 4.31, "dipole_e_Å": 0.85}, "the free molecule": {"bonded_neighbours_Å": {"H109": "H110 0.74", "H110": "H109 0.74"}, "bader_charges_e": {"H109": 0.0, "H110": 0.0}, "homo_lumo_gap_eV": {"r²SCAN+rVV10": 10.91}}, "the bound molecule": {"bonded_neighbours_Å": {"F85": "Ti77 2.13, Ti76 2.13, Ti73 2.13", "F94": "Ti73 2.13, Ti82 2.13, Ti84 2.13", "H109": "H110 0.74", "H110": "H109 0.74"}, "bader_charges_e": {"F85": -0.79, "F94": -0.79, "H109": 0.0, "H110": 0.0, "sum over the atoms from the gas": 0.01}, "work_function_eV": 4.31, "dipole_e_Å": 0.85}}, "vibrations": {"method": "r²SCAN+rVV10, harmonic, with imaginary wavenumbers written as negative", "moving_atoms": "H2", "zero_point_energy_less_the_reactants_eV": 0.03, "wavenumbers_per_cm": [4415, 150, 136, 73, 62, -30]}, "positions_Å": "Ti73 -4.31 7.46 14.17; Ti76 -1.73 5.97 14.16; Ti77 -1.73 8.96 14.16; Ti82 -6.90 5.97 14.16; Ti84 -4.31 4.48 14.16; F85 -2.58 7.47 15.42; F94 -5.18 5.97 15.42; H109 -4.60 7.29 17.97; H110 -3.90 7.53 17.92"}, "reactions": [{"sort": "condensation of its H–H with the face's F", "equation": "F* + H₂ → H* + HF", "reacting_bonds": {"where_the_path's_search_began": "in place of a F atom bonded to three Ti", "bonds_to_form": ["H110–F95", "H109–Ti73"], "bonds_to_break": ["H110–H109"], "bonds_free_to_break_or_stay": ["F95–Ti73", "F95–Ti74", "F95–Ti83"]}, "outcome": "One saddle was found on the path.", "values": [{"quantity": "barrier, from the bound molecule to the highest saddle", "eV": {"r²SCAN+rVV10": 1.8, "optB88-vdW": 1.95, "rev-vdW-DF2": 1.88, "RPBE": 2.01}, "agreement": "The slab's 3 methods with dispersion span 0.15 eV, or 8% of r²SCAN+rVV10's value."}, {"quantity": "energy of the highest saddle, from the reactants apart", "eV": {"r²SCAN+rVV10": 1.75, "optB88-vdW": 1.88, "rev-vdW-DF2": 1.83, "RPBE": 2.02}, "agreement": "The slab's 3 methods with dispersion agree on the sign, and span 0.13 eV, or 7% of r²SCAN+rVV10's value. RPBE, without dispersion, has the same sign as r²SCAN+rVV10."}, {"quantity": "energy of the path's last minimum, from the reactants apart. It lies near or above the products apart, and no barrier between the two is known", "eV": {"r²SCAN+rVV10": 1.71, "optB88-vdW": 1.84, "rev-vdW-DF2": 1.79, "RPBE": 1.91}, "agreement": "The slab's 3 methods with dispersion agree on the sign, and span 0.13 eV, or 8% of r²SCAN+rVV10's value. RPBE, without dispersion, has the same sign as r²SCAN+rVV10."}, {"quantity": "reaction energy with the by-product in the gas, from the reactants apart", "eV": {"r²SCAN+rVV10": 1.61, "optB88-vdW": 1.61, "rev-vdW-DF2": 1.5, "RPBE": 1.22}, "agreement": "The slab's 3 methods with dispersion agree on the sign, and span 0.11 eV, or 7% of r²SCAN+rVV10's value. RPBE, without dispersion, has the same sign as r²SCAN+rVV10."}], "states": [{"state": "the path's start", "is": "a minimum", "energy_eV": -0.04, "lengths_Å": {"H110–F95": 2.78, "H109–Ti73": 4.34, "H110–H109": 0.74, "F95–Ti73": 2.13, "F95–Ti74": 2.13, "F95–Ti83": 2.13}, "bonded_neighbours_Å": {"Ti73": "N72 2.03, N70 2.04, N61 2.04, F94 2.13, F85 2.13, F95 2.13", "Ti74": "N61 2.04, N62 2.04, N71 2.04, F95 2.13, F86 2.13, F87 2.13", "Ti83": "N67 2.03, N70 2.04, N71 2.04, F91 2.13, F95 2.13, F92 2.13", "F95": "Ti74 2.13, Ti83 2.13, Ti73 2.13", "H109": "H110 0.74", "H110": "H109 0.74"}, "bader_charges_e": {"Ti73": 1.79, "Ti74": 1.79, "Ti83": 1.79, "F95": -0.79, "H109": 0.0, "H110": 0.0, "sum over the atoms from the gas": 0.0}, "work_function_eV": 4.31, "dipole_e_Å": 0.85}, {"state": "the saddle", "is": "a saddle", "energy_eV": 1.75, "lengths_Å": {"H110–F95": 1.21, "H109–Ti73": 2.0, "H110–H109": 0.93, "F95–Ti73": 3.1, "F95–Ti74": 3.09, "F95–Ti83": 2.04}, "angles_deg": {"H109–H110–F95": 172, "Ti73–F95–H110": 42, "Ti74–F95–H110": 43, "Ti83–F95–H110": 95, "H110–H109–Ti73": 100, "F95–Ti73–H109": 43}, "imaginary_wavenumber_per_cm": 404, "bonded_neighbours_Å": {"Ti73": "H109 2.00, N61 2.03, N70 2.06, N72 2.11, F94 2.14, F85 2.16", "Ti74": "H109 2.01, N61 2.03, N71 2.05, N62 2.11, F87 2.14, F86 2.16", "Ti83": "F95 2.04, F91 2.18, F92 2.18, N70 2.06, N71 2.06, N67 2.13", "F95": "H110 1.21, Ti83 2.04", "H109": "H110 0.93, Ti73 2.00, Ti74 2.01", "H110": "H109 0.93, F95 1.21"}, "bader_charges_e": {"Ti73": 1.66, "Ti74": 1.66, "Ti83": 1.73, "F95": -0.71, "H109": -0.45, "H110": 0.44}, "work_function_eV": 4.5, "dipole_e_Å": 0.75}, {"state": "the path's end", "is": "a minimum", "energy_eV": 1.71, "lengths_Å": {"H110–F95": 1.0, "H109–Ti73": 1.9, "H110–H109": 1.2, "F95–Ti73": 3.29, "F95–Ti74": 3.29, "F95–Ti83": 2.24}, "bonded_neighbours_Å": {"Ti73": "H109 1.90, N61 2.03, N70 2.05, N72 2.12, F94 2.15, F85 2.16", "Ti74": "H109 1.91, N61 2.03, N71 2.05, N62 2.12, F87 2.15, F86 2.16", "Ti83": "N70 2.06, N71 2.07, N67 2.11, F91 2.16, F92 2.17, F95 2.24", "F95": "H110 1.00, Ti83 2.24", "H109": "Ti73 1.90, Ti74 1.91", "H110": "F95 1.00"}, "bader_charges_e": {"Ti73": 1.67, "Ti74": 1.67, "Ti83": 1.67, "F95": -0.74, "H109": -0.57, "H110": 0.63}, "work_function_eV": 4.4, "dipole_e_Å": 0.8, "other_bonds_since_the_reactants": "Ti74–H109 formed"}, {"state": "the surface after the step", "is": "a minimum", "lengths_Å": {"H109–Ti73": 1.98}, "bonded_neighbours_Å": {"Ti73": "H109 1.98, N70 2.03, N61 2.04, N72 2.08, F94 2.14, F85 2.14", "Ti74": "H109 1.97, N71 2.03, N61 2.03, N62 2.08, F86 2.14, F87 2.14", "Ti83": "H109 1.98, N70 2.03, N71 2.04, N67 2.08, F91 2.14, F92 2.14", "H109": "Ti74 1.97, Ti83 1.98, Ti73 1.98"}, "bader_charges_e": {"Ti73": 1.73, "Ti74": 1.73, "Ti83": 1.73, "H109": -0.67}, "work_function_eV": 4.27, "dipole_e_Å": 0.87, "other_bonds_since_the_reactants": "Ti74–H109 and Ti83–H109 formed"}, {"state": "the leaving gas", "is": "a molecule of HF", "lengths_Å": {"H110–F95": 0.92}, "bonded_neighbours_Å": {"F95": "H110 0.92", "H110": "F95 0.92"}, "bader_charges_e": {"F95": -0.72, "H110": 0.72}, "homo_lumo_gap_eV": {"r²SCAN+rVV10": 9.73}}], "vibrations_at_its_top": {"method": "r²SCAN+rVV10, harmonic, with imaginary wavenumbers written as negative", "moving_atoms": "H2F", "zero_point_energy_less_the_reactants_eV": 0.11, "wavenumbers_per_cm": [2124, 1315, 1274, 810, 611, 556, 255, 146, -376]}, "positions_Å": {"the saddle": "N61 6.91 8.96 13.07; N62 6.89 11.93 13.10; N67 1.76 8.96 13.12; N70 4.31 7.48 13.10; N71 4.31 10.44 13.11; N72 6.89 6.00 13.10; Ti73 6.02 7.55 14.23; Ti74 6.03 10.37 14.23; Ti83 3.52 8.96 14.30; F85 7.85 7.41 15.38; F86 7.84 10.52 15.38; F87 5.18 11.94 15.42; F91 2.47 7.37 15.37; F92 2.47 10.55 15.36; F94 5.19 5.98 15.42; F95 4.15 8.97 16.24; H109 6.20 8.96 15.64; H110 5.33 8.96 15.97", "the surface after the step": "N61 6.90 8.96 13.07; N62 6.89 11.94 13.08; N67 1.73 8.96 13.08; N70 4.31 7.46 13.07; N71 4.31 10.46 13.07; N72 6.90 5.98 13.08; Ti73 6.01 7.51 14.18; Ti74 6.01 10.41 14.18; Ti83 3.50 8.96 14.18; F85 7.77 7.46 15.41; F86 7.76 10.46 15.41; F87 5.18 11.96 15.41; F91 2.58 7.47 15.41; F92 2.57 10.45 15.41; F94 5.18 5.97 15.41; H109 5.17 8.96 15.22"}}], "other_sorts_that_were_searched": [{"sort": "scission of its H–H bond", "equation": "H₂ → H* + H*", "outcome": "The potential ranked it behind those above, so DFT didn't follow it."}], "rates": {"about": "Rates are by transition-state theory, from each named method's energies on r²SCAN+rVV10's structures, with a value for each temperature. The spread is the range of the methods' logarithms. rev-vdW-DF2 and optB88-vdW are close kin, so their agreement shows little. Gases are ideal, with their translation, rigid rotation, symmetry number and spin. Calculated vibrations are r²SCAN+rVV10's harmonic ones, of the whole molecule and of the surface's light atoms that it engages. A small imaginary one counts as real, and any under 50 cm⁻¹ is raised to that. Every site is taken to cover 0.2 nm², to match the calculated one, to ignore its neighbours and to trap each molecule that strikes it while it's empty. Desorption follows from that by detailed balance. “At once” marks a constant over kT/h, about 10¹³ s⁻¹, where this theory fails and no spread is given. A reaction's rate is how fast an unreacted site is converted for good, if that were its only reaction. A product can fall back until its by-product leaves, or until a further step uses it up, which is assumed to take a second. Only the time that a site spends unreacted is counted, so a rate can exceed that step's. The rate includes the wait for a molecule, so it can't exceed the collisions, and methods that all reach that limit may still differ on the barrier. Tunnelling, other conformers and a weakly bound molecule's free gliding are left out, so the spread isn't the whole error. These are single steps on an ideal face, and not rates of growth.", "celsius": [150, 250, 350, 450], "gas_pressure_Pa": 10, "log10_collisions_with_a_site_per_second": [5.3, 5.2, 5.2, 5.1], "the_whole_molecule": {"vibrations": "calculated", "entropy_of_adsorption_J_per_mol_K_at_250_C_and_1_bar": -45, "desorption": {"log10_prefactor_per_second_at_250_C": 11.3, "log10_rate_constant_per_second": {"r²SCAN+rVV10": [11.9, 11.8, 11.7, 11.6], "rev-vdW-DF2": [11.9, 11.8, 11.7, 11.6], "optB88-vdW": [11.6, 11.6, 11.5, 11.5], "spread": [0.3, 0.2, 0.2, 0.1]}}, "log10_share_of_sites_taken_if_it_did_not_react": {"r²SCAN+rVV10": [-6.7, -6.6, -6.6, -6.5], "rev-vdW-DF2": [-6.6, -6.6, -6.5, -6.5], "optB88-vdW": [-6.3, -6.4, -6.3, -6.3], "spread": [0.4, 0.2, 0.3, 0.2]}}, "reactions": [{"equation": "F* + H₂ → H* + HF", "vibrations": "calculated", "over_its_transition_state_from_the_bound_molecule": {"log10_prefactor_per_second_at_250_C": 8.8, "arrhenius_activation_energy_eV_at_250_C": {"r²SCAN+rVV10": 1.76, "rev-vdW-DF2": 1.85, "optB88-vdW": 1.92}, "log10_rate_constant_per_second": {"r²SCAN+rVV10": [-12.2, -8.2, -5.4, -3.5], "rev-vdW-DF2": [-13.2, -9.0, -6.1, -4.1], "optB88-vdW": [-14.0, -9.6, -6.7, -4.6], "spread": [1.8, 1.4, 1.3, 1.1]}}, "log10_reverse_rate_constant_per_second": {"r²SCAN+rVV10": [12.7, 12.7, 12.7, 12.7], "rev-vdW-DF2": [12.7, 12.7, 12.7, 12.7], "optB88-vdW": [12.8, 12.8, 12.8, 12.8], "spread": [0.1, 0.1, 0.1, 0.1]}, "log10_chance_that_a_colliding_molecule_reacts_before_it_leaves": {"r²SCAN+rVV10": [-24.1, -20.0, -17.2, -15.1], "rev-vdW-DF2": [-25.1, -20.8, -17.8, -15.7], "optB88-vdW": [-25.6, -21.2, -18.2, -16.0], "spread": [1.5, 1.2, 1.0, 0.9]}, "log10_rate_per_site_per_second": {"r²SCAN+rVV10": [-18.8, -14.8, -12.0, -10.0], "rev-vdW-DF2": [-19.8, -15.5, -12.6, -10.6], "optB88-vdW": [-20.4, -16.0, -13.0, -10.9], "spread": [1.6, 1.2, 1.0, 0.9]}}]}, "run_times": ["placing of the adsorbate's starts, by geometry alone: 2 s on 4 vCPUs (AMD EPYC).", "relaxations with a learned potential, and not DFT, 2 runs (110 atoms): 2 to 11 s each on one shared H100.", "anneals by molecular dynamics, and relaxations with a learned potential, and not DFT, 2 runs (108 to 110 atoms): 25 to 43 s each on one shared H100.", "search for poses with the learned potential PET-MAD-S 1.6.0 and D3 (110 atoms): 694 s on 16 vCPUs (AMD EPYC).", "r²SCAN+rVV10 relaxation, with the learned potential PET-MAD choosing the steps, 9 runs (108 to 110 atoms): 194 to 629 s each on 16 vCPUs (AMD EPYC, Intel Xeon).", "r²SCAN+rVV10 single point, with a search for lower electronic states, 8 runs (108 to 110 atoms): 513 to 1,907 s each on 16 vCPUs (AMD EPYC, Intel Xeon).", "r²SCAN+rVV10 relaxation of a molecule in the DFT code, with the learned potential PET-MAD choosing the steps, 2 runs (2 atoms): 11 to 13 s each on 8 vCPUs (AMD EPYC).", "r²SCAN+rVV10 single point of a molecule in the DFT code, with a search for lower electronic states, 2 runs (2 atoms): 14 to 15 s each on 8 vCPUs (AMD EPYC).", "search for the step's paths with the learned potential PET-MAD and D3(BJ), 2 runs (110 atoms): 2,328 to 6,635 s each on 16 vCPUs (AMD EPYC).", "r²SCAN+rVV10 search for saddles and their ends in the DFT code, with the learned potential PET-MAD choosing the steps (110 atoms): 1,600 s on 32 vCPUs (Intel Xeon).", "rev-vdW-DF2 single point of a molecule in the DFT code, with a search for lower electronic states, 2 runs (2 atoms): 11 to 23 s each on 8 vCPUs (AMD EPYC, Intel Xeon).", "optB88-vdW single point of a molecule in the DFT code, with a search for lower electronic states, 2 runs (2 atoms): 9 to 21 s each on 8 vCPUs (AMD EPYC, Intel Xeon).", "RPBE single point of a molecule in the DFT code, with a search for lower electronic states, 2 runs (2 atoms): 6 to 14 s each on 8 vCPUs (AMD EPYC, Intel Xeon).", "rev-vdW-DF2 single point, with a search for lower electronic states, 2 runs (108 to 110 atoms): 221 to 260 s each on 16 vCPUs (AMD EPYC).", "optB88-vdW single point, with a search for lower electronic states, 2 runs (108 to 110 atoms): 271 to 626 s each on 16 vCPUs (AMD EPYC, Intel Xeon).", "RPBE single point, with a search for lower electronic states, 2 runs (108 to 110 atoms): 260 to 808 s each on 16 vCPUs (AMD EPYC, Intel Xeon).", "rev-vdW-DF2 single points on 4 structures in the DFT code, with a search for lower electronic states (110 atoms): 1,160 s on 16 vCPUs (AMD EPYC).", "optB88-vdW single points on 4 structures in the DFT code, with a search for lower electronic states (110 atoms): 1,287 s on 16 vCPUs (AMD EPYC).", "RPBE single points on 4 structures in the DFT code, with a search for lower electronic states (110 atoms): 1,970 s on 16 vCPUs (Intel Xeon).", "r²SCAN+rVV10 force constants by finite differences in the DFT code, 5 runs (108 to 110 atoms): 201 to 1,562 s each on 16 vCPUs (AMD EPYC, Intel Xeon).", "r²SCAN+rVV10 force constants by finite differences in the DFT code, 2 runs (2 atoms): 23 to 32 s each on 8 vCPUs (AMD EPYC)."]}